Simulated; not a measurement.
{"formula": "Mg4Ru2GeSi", "space_group": "P-6m2", "property": "Bader charges", "method": {"name": "r²SCAN, with Bader's analysis of the density", "program": "our DFT code", "known_error": "In our tests on over 100 crystals, our DFT code's and VASP's mean charges of an element differed by 0.01 e in the median, and by about 0.3 e at most, in perchlorates, where our DFT code's match a calculation with all the electrons."}, "notes": ["Sites are numbered by element in the order of the structure's list, and are given only where an element's atoms differ by 0.05 e or more.", "A Bader charge is not an oxidation state: in a salt it's usually smaller, and in an alloy it also counts how the atoms share the space.", "Our own script averages the atoms' charges, and gives any maximum of the density on a bond between two like atoms of a non-metal or metalloid to those atoms.", "Electrons between the atoms, as in an electride, count as an atom's unless the density has a maximum there."], "values": {"mean_charges_e": {"Mg": 1.52, "Ru": -2.54, "Ge": -0.6, "Si": -0.38}, "charges_of_unlike_sites_e": {"Ru1": -2.38, "Ru2": -2.7}, "mean_basin_volumes_Å3": {"Mg": 6.6, "Ru": 33.7, "Ge": 22.3, "Si": 21.1}}, "structure": {"cell": {"a": 4.201, "c": 8.97}, "sites": [["Mg", "2g", 0, 0, 0.3352], ["Mg", "2h", "1/3", "2/3", 0.169], ["Ru", "1a", 0, 0, 0], ["Ru", "1d", "1/3", "2/3", 0.5], ["Ge", "1e", "2/3", "1/3", 0], ["Si", "1f", "2/3", "1/3", 0.5]], "relaxed_in": "r²SCAN", "starting_structure": "a calculated one from the Open Quantum Materials Database"}, "ground_state": {"method": "r²SCAN", "program": "our DFT code", "energy_above_hull_meV_per_atom": 66, "magnetic_order": "none"}, "run_times": {"this_property": ["Our DFT code, r²SCAN single point with Bader charges (8 atoms, 864 k-points): 20 s on 4 vCPUs (AMD EPYC)."]}}